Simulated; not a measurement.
{"formula": "As2S3", "space_group": "P2_1/c", "property": "a calculation that gave no result", "of": {"calculation": "a search for hops in a learned potential", "settings": {"ion": "S", "by": "interstitial"}}, "method": {"name": "a search for hops in a learned potential, for the crystal as relaxed in r²SCAN+rVV10", "program": "UPET 0.3.1, and the DFT code"}, "notes": ["The remaining notes are on the crystal's structure and ground state.", "The gap in r²SCAN+rVV10 is typically 20 to 30% too narrow, by our tests."], "structure": {"cell": {"a": 4.28, "b": 9.634, "c": 12.196, "beta": 110.07}, "sites": [["As", "4e", 0.0992, 0.3075, 0.2342], ["As", "4e", 0.3762, 0.179, 0.0129], ["S", "4e", 0.0569, 0.7061, 0.1224], ["S", "4e", 0.1672, 0.1028, 0.1517], ["S", "4e", 0.3865, 0.6222, 0.9007]], "relaxed_in": "r²SCAN+rVV10", "starting_structure": "a measured one from the Crystallography Open Database"}, "ground_state": {"method": "r²SCAN+rVV10", "program": "dft", "energy_above_hull_meV_per_atom": 0, "magnetic_order": "none"}, "notes_on_the_results": {"notes": ["No barrier is given for interstitial S, since the search in the learned potential failed to reach the saddle of a hop that may decide the barrier, and a second search, in PET-OMat, gave no sound path either. So DFT had no sound path to calculate. The search ran in the learned potential PET-MAD, in a supercell of 80 atoms that repeats every 12.9 Å, with the crystal's lattice held. The interstitial and its saddles were then relaxed again in a cell of 320 atoms (19.3 Å), whose energies are given. The potential has no notion of charge. The interstitial can rest in several forms. Form A is a pair of S atoms 2.03 Å apart that share one S2 site. Form B, which is 0.01 eV higher, is a pair of S atoms 2.01 Å apart that share one S1 site. Form C, which is 0.12 eV higher, is a pair of S atoms 2.01 Å apart that share one S1 site. Form D, which is 0.30 eV higher, is at (0.08, 0.52, 0.36), with 3 As at 2.74 to 2.86 Å and 1 S at 1.98 Å. Energies are counted from the interstitial's lowest form. The interstitial's lowest hops are one from form C to form D, in which 2 atoms move together, by 2.86 and 1.14 Å, with its saddle at 0.92 eV; one from form A to form C, in which 3 atoms move together, by 2.75, 1.14 and 1.10 Å, at 0.98 eV; one from form A to form B, in which 3 atoms move together, by 2.41, 1.10 and 1.01 Å, at 1.06 eV in the smaller cell; one from form A to form B, in which 3 atoms move together, by 2.87, 1.10 and 1.01 Å, at 1.13 eV; one from form D to form D, in which 2 atoms move together, by 3.39 and 1.29 Å, at 1.16 eV in the smaller cell. A saddle that is given only for the smaller cell couldn't be followed into the larger. Of 40 candidate hops, 11 were followed to a saddle. As the potential relaxes them, without DFT, the hops that it followed to a saddle cross the crystal along a at 1.16 eV, which is at best an upper limit. That figure doesn't count as a value. Halfway along, and roughly relaxed by the potential in the smaller cell, 3 hops whose saddles weren't reached lie at 0.18 eV (though its saddle is probably over 0.28), 0.18 eV and 0.29 eV. The search broke down there, so that is no result. 2 of their bands had their highest images at 3.28 eV and 2.01 eV when given up, which is no result either. The search was then repeated with PET-OMat as the potential. As the potential relaxes them, without DFT, the hops that it followed to a saddle cross the crystal in the bc plane at 0.91 eV, which is at best an upper limit. That figure doesn't count as a value. Halfway along, and roughly relaxed by the potential in the smaller cell, 3 hops whose saddles weren't reached lie at −0.01 eV (though its saddle is probably over 0.15), 0.14 eV and 0.21 eV. The search broke down there, so that is no result. One of their bands had its highest image at 10.16 eV when given up, which is no result either. Every barrier, place, length and energy here, but the perfect crystal's, comes from structures that the learned potential relaxed and DFT didn't. Fixed settings of the search for hops, unless a run says otherwise: BFGS relaxes the defect's forms to 0.015 eV/Å or for 150 steps, whichever comes first. A band starts with 5 to 9 images between its ends, and has springs of 1 eV/Å² and the improved tangent. FIRE moves it to 0.3 eV/Å or for 25 steps, and then, with its top image climbing and looser limits for the others, to 0.04 eV/Å or for 80 steps. A band that passes a resting place is split there. A top image that hasn't settled is then moved on its own, by BFGS. A hop is given up if its ends relax to other places, if over 0.12 eV/Å is left on its top image, or if an atom jumps over 2.2 Å between images. In a larger cell BFGS relaxes each form and saddle to 0.01 eV/Å or for 110 steps, with a saddle kept from moving along its band. Any band still running 120 minutes into the search is stopped, and so is any relaxation at 180 minutes. Within one search, any second potential only recalculates the energies, with no atom moved, and its figures aren't given here."]}, "run_times": {"this_calculation": ["The learned potential PET-MAD, relaxations and nudged elastic bands for an interstitial's hops (81 atoms, at least 11 paths, minima and saddles relaxed again with 321 atoms): 2.0 h on 16 vCPUs (Intel Xeon).", "The learned potential PET-OMat, relaxations and nudged elastic bands for an interstitial's hops (81 atoms, at least 6 paths, minima and saddles relaxed again with 321 atoms): 61 min on 16 vCPUs (AMD EPYC).", "Together these used 49 vCPU-hours."]}}